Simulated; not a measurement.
{"formula": "ZrVAl", "space_group": "Imma", "property": "surface energy and work function", "of": {"face": "(0 1 1)", "terminations": ["half a plane of Zr, with Al at 0.59 Å beneath it as cut", "half a plane of Zr, with V2Al at 1.60 Å beneath it as cut"]}, "method": {"name": "r²SCAN on a slab", "program": "dft", "known_error": "In our r²SCAN tests on four faces of Fe and Ni, work functions were 0.25 to 1.0 eV too low, and Fe's mean surface energy matched measurement; other magnets' are untested."}, "notes": ["The slab was started in the crystal's magnetic order, and no other was tried at the face.", "The surface stress is rough: in our test on one face of a metal, it went from 0.8 to 1.9 N/m with the mesh and the thickness.", "The moments are sizes, for each element's outermost atoms, however deep those lie. Each is within a sphere whose radius is about 0.4 of its atom's shortest bond, so a change in that bond at the face changes the value by that alone.", "The cut leaves half of one plane on each side, and a face that ends in a whole plane can have very different values.", "The cut breaks 20.4 Zr–V (3.06 to 3.17 Å), 16.3 Zr–Al (3.07 to 3.22 Å), 8.2 V–Al (2.67 Å), 8.2 Zr–Zr (3.20 to 3.36 Å) and 4.1 Al–Al (2.69 Å) bonds per nm², for the two new faces together.", "The slab's two sides differ, so its energy and stress are their means, and any pair of numbers is in the order of the terminations.", "The slab is bare and stoichiometric. A learned potential (PET-OMat) chose its cut and starting positions, from which r²SCAN relaxed it, with its middle held. A reconstruction may have been missed, and no other thickness was tried.", "The remaining notes are on the crystal's structure and ground state.", "r²SCAN can give a metal moments that are too large, or that the real one lacks, and can choose the wrong order.", "r²SCAN's large moments on V made several metals' volumes over 5% too large in our tests."], "caution": "The crystal's structure or ground state is in some doubt; see the notes after the results.", "structure": {"cell": {"a": 5.261, "b": 5.375, "c": 7.592}, "sites": [["Zr", "4e", 0, 0.25, 0.6147], ["V", "4c", 0.25, 0.25, 0.25], ["Al", "4a", 0, 0, 0]], "relaxed_in": "r²SCAN", "starting_structure": "a calculated one from the Alexandria database", "slab": {"atoms": 72, "thickness_A": 13.2, "surface_cell": {"a": 9.3, "b": 10.52, "gamma": 90.0}}}, "values": {"mean_surface_energy_J_per_m2": 2.04, "work_function_eV": [4.13, 3.46], "mean_tensile_surface_stress_averaged_over_directions_N_per_m": 1.4, "outer_atoms_move_out_from_slab_middle_A": [{"Zr": -0.33}, {"Zr": -0.28}], "moment_within_spheres_of_topmost_atoms_μB": [{"V": {"least": 1.51, "greatest": 1.81}}, {"V": 1.93}], "their_moment_within_spheres_in_the_crystal_μB": [{"V": 1.81}, {"V": 1.81}]}, "ground_state": {"method": "r²SCAN", "program": "dft", "energy_above_hull_meV_per_atom": 37, "magnetic_order": "ferrimagnetic"}, "notes_on_the_results": {"notes": ["Another cut of this face gives 1.94 J/m², as the mean of its two sides.", "The remaining notes are on the crystal's structure and ground state.", "In its magnetic order, a distortion shifts atoms by up to 0.01 Å, which is averaged out in the structure that is given."]}, "run_times": {"this_property": ["The learned potential PET-OMat, first guess at the structure, which DFT may not use (12 atoms): 13 s on 4 vCPUs (AMD EPYC).", "The learned potential PET-OMat, screening and relaxations of candidate slabs, 4 runs (at most 96 atoms): from 52 s (1 face) to 3.5 min (12 faces) on 16 vCPUs (AMD EPYC), summing to 6.3 min.", "r²SCAN relaxation in a fixed cell, 5 runs (spin-polarised, cell with vacuum): from 1.9 min (36 atoms, 28 k-points, 7 steps) to 7.0 min (72 atoms, 16 k-points, 6 steps) on 16 vCPUs (AMD EPYC), summing to 16 min.", "r²SCAN single point, 10 runs (spin-polarised): from 33 s (12 atoms, 990 k-points) to 13 min (72 atoms, 36 k-points, cell with vacuum) on 16 vCPUs, summing to 37 min.", "Together these used 16 vCPU-hours.", "These runs were for 5 cuts of its faces together."]}}